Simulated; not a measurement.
{"film": "amorphous In–Zn oxide (In:Zn = 1:3)", "defect": "an oxygen vacancy", "method": "Plane-wave PAW DFT in VASP 6.6.1, with the potentials In_d, Ga_d_GW, Zn, O and H, at 450 eV, in a periodic amorphous cell of about 72 metal atoms, made self-consistent at the one k-point (¼, ¼, ¼). Each run begins with a rough one in PBEsol, which in a charged cell gives a BRMIX warning, as it starts from neutral atoms. Every run is a single point at a structure that r²SCAN relaxed in our DFT code, in a cell that a learned potential had quenched. A defect's structure is a minimum from a search about one site. It needn't be the lowest there, nor its charge the stable one. The cell has one defect for about 100 O, and a uniform background cancels any charge. Its O are matched to the perfect film's by the least movement, which also names any vacant site, and a distance from the defect is from the nearest of that site and its H. The O K edge is the absorption of X-rays by one O's 1s electron, in the dipole approximation, as the mean of three polarisations. The cell is made self-consistent, without spin, with a whole 1s electron or half of one taken from that O and from the cell, in the meta-GGA r²SCAN or LAK. With that density held, the empty levels are found at four special k-points. A line's energy is its level, plus the cost in total energy of the whole hole in the same functional, plus one constant for each method, which puts crystalline ZnO's highest peak at 537.6 eV, the median of seven published spectra, which span 1.1 eV. Lines are Gaussians, 1 eV wide at half height, and there are no vibrations or excitations of a second electron. Everything is for 528 to 548 eV. The edge is where the cross-section first reaches 0.25 Mb, the mean energy is weighted by it, and a peak is a maximum that stands out by 3% of the highest. An initial-state shift is the depth of r²SCAN's 1s level with no hole, less the mean in the perfect cell. For that, the levels of the half of the atoms that lie furthest from the defect are aligned with the perfect cell's. The O is the hydroxyl's, or at a vacancy the one within 4 Å whose level the vacancy changes most, up or down. It's compared with the O at the same site of the perfect film. A film's spectrum would be the mean over all its O. In, Ga and Zn count as bonded to O within 2.65, 2.35 and 2.5 Å, and to H within 2.45, 2.2 and 2.25, and H to O within 1.3.", "film's_making": "The film is modelled by 7 cubic, periodic and stoichiometric cells of 153 atoms, with no surface and no hydrogen of their own. A learned potential cooled each from a melt, at 30 K/ps from 1,900 to 700 K, at no pressure. Most compositions were cooled more slowly, but those like this one then tend to crystallise. 3 more of this film's cells were dropped for beginning to crystallise. r²SCAN relaxed the cells to zero pressure, though a cube keeps a shear stress of about 1 GPa, and aged them: it put a vacancy (neutral, and +2) or a proton at each O, or a hydride beside each metal atom, relaxed, undid that and relaxed again, and kept any form that was over 0.04 eV lower with no O–O or metal–metal bond. A wider search can still find lower ones. A sputtered or ALD film isn't made so, and its structure may differ.", "known_errors": "At three sites in r²SCAN with a whole hole, a 3×3×3 mesh in place of the four k-points changed the cross-section by 1% on average, and moved the edge and peaks by at most 0.1 eV, though a faint peak can come or go. No larger cell was tried, and no second code has repeated a spectrum.", "lab_check": "Six measured peaks of crystalline β-Ga₂O₃, In₂O₃ and Mg(OH)₂ were compared with our nearest ones. On the scale that we had fixed beforehand, from the highest peaks of ZnO and MgO, r²SCAN's with a whole hole were 1.0 eV off on average, or 30% of the peaks' spacing, which misses our bar of 15%. That matched different peaks of MgO, so after seeing the spectra we set the scale here on ZnO alone. On it the miss is 0.5 eV (15%) with a whole hole in either functional, which is no fresh test. Half a hole does as well on the oxides, but gives no separate first peak in the hydroxide. The heights weren't checked, and we found no measured spectrum of a film like these or of a defect.", "series": "O K edges: oxygen vacancies in amorphous In–Zn oxide (In:Zn = 1:3)", "cell": {"name": "cell 6, site 133", "atoms_with_no_defect": "In18 Zn54 O81", "side_Å": 12.46, "film's_density_g/cm³": 6.03}, "charge": "0", "metals_about_the_vacant_site_in_the_perfect_film": "In2Zn", "atoms_within_4_Å_of_the_defect_or_described_below,_by_their_numbers_in_this_cell,_xyz_in_Å": "the vacant site: 0.00 0.00 0.00; In 16: -0.20 1.69 1.00; In 3: -2.02 -0.48 0.25; Zn 57: -0.35 0.20 -2.61; O 143: 1.86 2.02 0.45; Zn 29: 2.75 0.26 0.65; O 130: 0.34 -0.92 2.77; O 89: -2.28 1.17 1.59; O 103: 0.36 1.98 -2.25; O 148: -2.20 -0.06 -2.12; O 125: -1.66 -2.39 1.41; O 87: 2.88 -1.68 0.55; Zn 40: 2.13 2.15 -1.58; Zn 35: 1.62 -2.14 2.14; O 88: 0.91 -1.19 -3.10; O 105: 3.14 0.48 -1.46; O 121: 0.37 -3.47 -1.01; O 119: -1.18 3.50 0.27; O 139: -0.11 2.22 3.08; Zn 58: -0.48 -3.75 0.73; Zn 38: 1.00 0.57 3.69; Zn 31: 0.00 -2.86 -2.79; Zn 30: -0.73 3.58 -1.62", "about_this_form": ["In r²SCAN this form's highest filled level lies over the conduction edge or within 0.3 eV of it, so in a larger cell the band may take its electrons."], "O": "atom 130", "is": "the most changed O within 4 Å", "neighbours_(and_how_many_O_each_metal_has)": "Zn at 1.87 Å (4 O), Zn at 1.88 Å (4 O), Zn at 1.93 Å (4 O)", "from_the_defect_Å": 2.94, "in_the_perfect_film": "Zn at 1.85 Å (4 O), Zn at 1.87 Å (4 O), Zn at 1.89 Å (4 O)", "moved_from_there_Å": 0.27, "initial-state_shift_in_r²SCAN_eV": -0.43, "of_which_the_change_from_the_perfect_film_eV": 0.22, "absorption_in_the_perfect_film": {"cross-section_in_Mb_at_every_0.5_eV_from_528_eV": {"r²SCAN, whole hole": "0.00 0.00 0.00 0.00 0.01 0.04 0.09 0.20 0.33 0.49 0.67 0.87 0.97 0.94 0.76 0.63 0.61 0.65 0.70 0.69 0.66 0.59 0.47 0.40 0.41 0.47 0.52 0.53 0.54 0.54 0.55 0.57 0.53 0.48 0.46 0.45 0.44 0.45 0.45 0.41 0.39", "r²SCAN, half a hole": "0.00 0.00 0.00 0.02 0.04 0.09 0.16 0.24 0.33 0.43 0.60 0.81 0.97 0.95 0.84 0.79 0.81 0.84 0.79 0.78 0.79 0.68 0.53 0.49 0.52 0.55 0.58 0.62 0.64 0.66 0.67 0.64 0.62 0.60 0.56 0.53 0.53 0.53 0.48 0.45 0.43", "LAK, whole hole": "0.00 0.00 0.00 0.00 0.01 0.05 0.11 0.23 0.37 0.54 0.72 0.90 0.95 0.87 0.70 0.60 0.58 0.63 0.67 0.68 0.64 0.55 0.45 0.39 0.40 0.46 0.51 0.52 0.52 0.51 0.53 0.54 0.50 0.46 0.44 0.44 0.43 0.45 0.44 0.40 0.38"}, "peaks_in_eV_(and_Mb)": {"r²SCAN, whole hole": "534.1 (0.97), 537.1 (0.70), 543.4 (0.57)", "r²SCAN, half a hole": "534.2 (0.99), 536.4 (0.84), 542.9 (0.67)", "LAK, whole hole": "533.9 (0.95), 537.3 (0.68), 543.4 (0.54)"}, "edge_eV": {"r²SCAN, whole hole": 531.69, "r²SCAN, half a hole": 531.54, "LAK, whole hole": 531.57}, "mean_energy_eV": {"r²SCAN, whole hole": 539.02, "r²SCAN, half a hole": 539.17, "LAK, whole hole": 538.92}}, "absorption_with_the_defect": {"cross-section_in_Mb_at_every_0.5_eV_from_528_eV": {"r²SCAN, whole hole": "0.00 0.00 0.00 0.00 0.03 0.08 0.17 0.25 0.33 0.47 0.69 0.92 1.04 0.97 0.76 0.67 0.67 0.67 0.67 0.62 0.54 0.46 0.38 0.34 0.36 0.43 0.51 0.55 0.57 0.58 0.57 0.56 0.52 0.50 0.51 0.48 0.48 0.50 0.50 0.48 0.43", "r²SCAN, half a hole": "0.00 0.00 0.01 0.04 0.09 0.15 0.21 0.26 0.33 0.46 0.67 0.92 1.08 0.98 0.86 0.87 0.89 0.87 0.77 0.69 0.66 0.53 0.43 0.41 0.45 0.51 0.57 0.62 0.67 0.69 0.68 0.63 0.60 0.60 0.56 0.55 0.58 0.59 0.57 0.52 0.48", "LAK, whole hole": "0.00 0.00 0.00 0.01 0.04 0.10 0.19 0.27 0.37 0.52 0.74 0.92 1.00 0.89 0.71 0.64 0.63 0.63 0.64 0.59 0.51 0.43 0.36 0.33 0.36 0.43 0.50 0.53 0.55 0.55 0.55 0.54 0.49 0.49 0.50 0.47 0.48 0.50 0.50 0.47 0.42"}, "peaks_in_eV_(and_Mb)": {"r²SCAN, whole hole": "534.1 (1.05), 542.3 (0.58), 546.7 (0.50)", "r²SCAN, half a hole": "534.0 (1.08), 536.0 (0.90), 542.6 (0.69), 546.4 (0.59)", "LAK, whole hole": "534.0 (1.00), 542.3 (0.55), 546.6 (0.50)"}, "edge_eV": {"r²SCAN, whole hole": 531.52, "r²SCAN, half a hole": 531.42, "LAK, whole hole": 531.38}, "mean_energy_eV": {"r²SCAN, whole hole": 539.03, "r²SCAN, half a hole": 539.09, "LAK, whole hole": 538.96}}, "change_from_the_perfect_film_eV": {"edge": {"r²SCAN, whole hole": -0.17, "r²SCAN, half a hole": -0.13, "LAK, whole hole": -0.2}, "mean energy": {"r²SCAN, whole hole": 0.01, "r²SCAN, half a hole": -0.07, "LAK, whole hole": 0.05}}, "run_times": ["r²SCAN ground state, with core levels and field gradients, in VASP, 2 runs (152 to 153 atoms): 381 to 536 s each on 16 vCPUs (Intel Xeon).", "r²SCAN single point with a core hole, and its absorption at that density, in VASP, 2 runs (152 to 153 atoms): 1,817 to 2,258 s each on 16 vCPUs (AMD EPYC).", "r²SCAN single point with half a core hole, and its absorption at that density, in VASP, 2 runs (152 to 153 atoms): 1,696 to 2,794 s each on 16 vCPUs (AMD EPYC, Intel Xeon).", "LAK single point with a core hole, and its absorption at that density, in VASP, 2 runs (152 to 153 atoms): 1,813 to 2,078 s each on 16 vCPUs (AMD EPYC, Intel Xeon).", "LAK ground state, with core levels and field gradients, in VASP, 2 runs (152 to 153 atoms): 790 to 1,052 s each on 16 vCPUs (AMD EPYC)."]}